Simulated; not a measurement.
{"formula": "FePd9Bi2", "space_group": "P4/mmm", "property": "relaxed structure and formation energy", "method": {"name": "r²SCAN", "program": "dft", "known_error": "On magnetic metals in our tests, it missed measured formation enthalpies by 0.08 eV per atom and volumes by 2% on average. Its competing phases and elements may have used any of our builds. Put on one zero, their energies agreed within 0.13 meV per atom in nine of ten, but about one magnetic run in fifty ended in another state."}, "notes": ["A learned potential took the relaxation's first steps, and DFT finished it. No distortion of lower symmetry was looked for, except any that an order of spins or orbitals brings, so the crystal may be unstable against one.", "The values with spin–orbit coupling rest on a further run, with no atom moved and the spins started along c. All the others leave it out. In our tests on four compounds of Pb, formation energies lay 0.12 eV per atom below measured enthalpies on average without the coupling, and 0.03 below with it.", "The hull is built from a list of measured and predicted phases of these elements, in the same method. Most of those were relaxed by a learned potential and then loosely by DFT, which in a few left the potential's cell as it was.", "In our tests the cohesive energies of 22 transition metals missed by 0.4 eV per atom on average, and a compound carries its elements' errors in proportion.", "Without spin–orbit coupling, which lowers free atoms of Tl, Pb, Bi and Po, the cohesive energy is too high.", "The states at the Fermi level are averaged over about 0.1 eV.", "A label such as Pd1 counts that element's sites, in the structure's order.", "Our list of phases has no other structure of this formula, so none was compared.", "r²SCAN puts the magnetic metals Cr, Fe and Co too low in energy beside many of their compounds, so one that has been made can seem unstable, most of all where that element is among its competing phases. In our tests, the formation energies of CoSb, Co₂P, Zr₂Co, HfCo₂, FeGe, FeSi and Cr₃Si lay about 0.1 to 0.2 eV per atom above measured ones, but those of Pt's alloys with Cr or Fe (CrPt₃, FePt, FePt₃ and Fe₃Pt) lay about as far below.", "r²SCAN can give a metal moments that are too large, or that the real one lacks, and can choose the wrong order."], "values": {"formation_energy_eV_per_atom": -0.201, "energy_above_hull_meV_per_atom": 13, "cohesive_energy_eV_per_atom": 4.04, "band_gap_eV": 0.0, "states_at_fermi_level_per_eV_per_atom": 0.44, "unenhanced_sommerfeld_coefficient_mJ_per_K2_per_mol_of_atoms": 1.05, "density_g_per_cm3": 12.17, "volume_Å3_per_atom": 16.28, "magnetic_order": "ferromagnetic", "kind_of_order_is_decided_in_this_method": true, "net_moment_μB_per_formula_unit": 4.38, "formation_energy_with_spin_orbit_eV_per_atom": -0.164, "band_gap_with_spin_orbit_eV": 0.0, "states_at_fermi_level_with_spin_orbit_per_eV_per_atom": 0.44, "dimensions_of_bonding": 3, "is_polar": false, "nearest_neighbours_Å": {"Fe–Pd": 2.71, "Pd–Pd": 2.71, "Pd–Bi": 2.85}, "neighbours": {"Fe": "12 Pd (8 at 2.71 and 4 at 2.85 Å) [cuboctahedron]", "Pd1": "8 Pd at 2.71 Å and 4 Fe at 2.85 Å [cuboctahedron]", "Pd2": "8 Pd (4 at 2.85 and 4 at 2.87 Å) and 4 Bi at 2.94 Å [cuboctahedron]", "Pd3": "4 Bi at 2.85 Å and 8 Pd (4 at 2.87 and 4 at 2.95 Å) [cuboctahedron]", "Pd4": "2 Fe at 2.71 Å, 8 Pd (2 at 2.71, 4 at 2.85 and 2 at 2.95 Å) and 2 Bi at 2.88 Å [cuboctahedron]", "Bi": "12 Pd (4 at 2.85, 4 at 2.88 and 4 at 2.94 Å) [cuboctahedron]"}, "shortest_distances_of_other_pairs_Å": {"Fe–Bi": 3.87}, "lowest_mixture_of_other_formulas": [{"formula": "Fe2Pd7", "space_group": "Fmmm", "share_of_atoms": 0.375, "formation_energy_eV_per_atom": -0.157, "structure_is_by_analogy": true}, {"formula": "Pd3Bi", "space_group": "Pmma", "share_of_atoms": 0.333, "formation_energy_eV_per_atom": -0.239, "structure_is_from": "the Materials Project"}, {"formula": "Pd5Bi2", "space_group": "C2/m", "share_of_atoms": 0.292, "formation_energy_eV_per_atom": -0.256, "structure_is_from": "the Materials Project"}], "energy_above_that_mixture_meV_per_atom": 13}, "structure": {"cell": {"a": 4.029, "c": 12.035}, "sites": [["Fe", "1a", 0, 0, 0], ["Pd", "1c", 0.5, 0.5, 0], ["Pd", "2e", 0, 0.5, 0.5], ["Pd", "2h", 0.5, 0.5, 0.3302], ["Pd", "4i", 0, 0.5, 0.1513], ["Bi", "2g", 0, 0, 0.3219]], "relaxed_in": "r²SCAN", "before_relaxation": {"source": "a calculated one from the Alexandria database", "space_group": "P4/mmm", "cell": {"a": 4.063, "c": 12.143}, "sites": [["Fe", "1a", 0, 0, 0], ["Pd", "1c", 0.5, 0.5, 0], ["Pd", "2e", 0, 0.5, 0.5], ["Pd", "2h", 0.5, 0.5, 0.33], ["Pd", "4i", 0, 0.5, 0.1513], ["Bi", "2g", 0, 0, 0.3221]]}}, "notes_on_the_results": {"notes": ["The formation energy is relative to ferromagnetic bcc Fe, fcc Pd (ferromagnetic in r²SCAN, unlike the real metal; the moments lower that metal by about 10 meV per Pd atom) and rhombohedral Bi."]}, "run_times": {"relaxation_and_ground_state": ["The learned potential PET-OMat, first guess at the structure, which DFT may not use (12 atoms): 14 s on 4 vCPUs (AMD EPYC).", "r²SCAN single point, 4 runs (12 atoms): from 16 s (50 k-points, spin-polarised) to 34 s (294 k-points, spin-polarised, light settings) on 4 vCPUs (AMD EPYC), summing to 88 s.", "r²SCAN single point, 9 runs (spin-polarised): from 17 s (12 atoms, 432 k-points) to 77 s (48 atoms, 64 k-points, light settings) on 16 vCPUs (AMD EPYC), summing to 4.7 min.", "r²SCAN relaxation (12 atoms, 243 k-points, spin-polarised, 5 steps): 18 s on 16 vCPUs (AMD EPYC).", "r²SCAN single point with band energies (12 atoms, 484 k-points, bands at 115 k-points, spin-polarised): 25 s on 16 vCPUs (AMD EPYC).", "r²SCAN single point with density of states (12 atoms, 147 k-points, 1,176-point k-mesh for the density of states, spin-polarised): 20 s on 16 vCPUs (AMD EPYC).", "r²SCAN+SOC single point with density of states (12 atoms, 147 k-points, 1,176-point k-mesh for the density of states): 55 s on 16 vCPUs (AMD EPYC).", "Together these used 1.9 vCPU-hours."]}}